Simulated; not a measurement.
{"formula": "HgPoCl", "space_group": "C2/m", "property": "relaxed structure and formation energy", "method": {"name": "r²SCAN+rVV10", "program": "our DFT code", "known_error": "On compounds with a large volume per atom in our tests, it missed measured formation enthalpies by 0.06 eV per atom and volumes by 1.7% on average."}, "notes": ["The values with spin–orbit coupling rest on a further run, with no atom moved. All the others leave it out. In our tests on six compounds, our DFT code and VASP differed by 0.01 eV per atom on average in the coupling's effect on the formation energy.", "The hull is built from a list of measured and predicted phases of these elements, in the same method. Most of those were relaxed by a learned potential and then loosely by DFT, which in a few left the potential's cell as it was.", "Without spin–orbit coupling, which lowers free atoms of Tl, Pb, Bi and Po, the cohesive energy is too high.", "The density takes Po's mass number as 209.", "Nearly all the compounds of Po from which the hull is built are copies of like elements' compounds, so a missing competing phase is likelier than usual.", "Polonium has no stable isotope, so this crystal is radioactive.", "Its two gaps alone don't show whether spin–orbit coupling has inverted the bands.", "Without spin–orbit coupling, the gap in r²SCAN+rVV10 of a compound of Pb, Bi or Po can be far wider than the real one, as it is in PbTe and Bi₂Te₃."], "caution": "Some of these results are doubtful; see the notes after them.", "values": {"formation_energy_eV_per_atom": -0.463, "energy_above_hull_meV_per_atom": 51, "cohesive_energy_eV_per_atom": 1.96, "band_gap_eV": 0.3, "gap_is_direct": false, "least_direct_gap_eV": 0.51, "density_g_per_cm3": 7.52, "volume_Å3_per_atom": 32.76, "magnetic_order": "none", "formation_energy_with_spin_orbit_eV_per_atom": -0.434, "band_gap_with_spin_orbit_eV": 0.29, "least_direct_gap_with_spin_orbit_eV": 0.49, "dimensions_of_bonding": 3, "is_polar": false, "nearest_neighbours_Å": {"Hg–Cl": 2.57, "Hg–Po": 2.84}, "neighbours": {"Hg": "2 Cl at 2.57 and 2.83 Å and 2 Po at 2.84 Å [2 more Cl at 3.93 Å]", "Po": "2 Hg at 2.84 Å, 1 Po at 2.97 Å and 1 Cl at 3.24 Å [2 more Cl at 3.82 Å]", "Cl": "2 Hg at 2.57 and 2.83 Å (93° apart) and 1 Po at 3.24 Å"}, "shortest_distances_of_other_pairs_Å": {"Hg–Hg": 3.92}, "lowest_mixture_of_other_formulas": [{"formula": "Hg3Po2Cl2", "space_group": "I2_13", "share_of_atoms": 0.622, "formation_energy_eV_per_atom": -0.488, "structure_is_by_analogy": true}, {"formula": "Po2Cl", "space_group": "Pnma", "share_of_atoms": 0.2, "formation_energy_eV_per_atom": -0.412, "structure_is_by_analogy": true}, {"formula": "Hg3PoCl4", "space_group": "Pbca", "share_of_atoms": 0.178, "formation_energy_eV_per_atom": -0.723, "structure_is_by_analogy": true}], "energy_above_that_mixture_meV_per_atom": 51}, "structure": {"cell": {"a": 11.819, "b": 4.748, "c": 7.044, "beta": 96.04}, "sites": [["Hg", "4i", 0.0971, 0, 0.2912], ["Po", "4i", 0.3785, 0, 0.9215], ["Cl", "4i", 0.1367, 0, 0.6571]], "relaxed_in": "r²SCAN+rVV10", "before_relaxation": {"source": "a guess, made by putting other elements into another crystal's structure, with its cell estimated from like compounds, by learned potentials and a fit to DFT's volumes", "space_group": "P-1", "cell": {"a": 4.689, "b": 6.215, "c": 7.351, "alpha": 98.7, "beta": 90.07, "gamma": 107.45}, "sites": [["Hg", "2i", 0.1034, 0.2016, 0.3051], ["Po", "2i", 0.3865, 0.7596, 0.9076], ["Cl", "2i", 0.0853, 0.2757, 0.6558]]}}, "notes_on_the_results": {"notes": ["DFT reaches this structure both by itself and after a learned potential has taken the relaxation's first steps. No distortion of lower symmetry was looked for, except any that an order of spins or orbitals brings, so the crystal may be unstable against one.", "With a gap as narrow as this crystal's, r²SCAN+rVV10 can put the wrong valley lowest, as it does in Ge.", "The crystal's relaxation began in space group P-1 with 6 atoms in the primitive cell, and ended within 0.03 Å of the higher symmetry of space group C2/m.", "The formation energy is relative to solid Hg, simple cubic Po and Cl₂ molecules.", "Another structure of this formula, one built by analogy with a form of HgTeCl, in space group P-1, is level with the crystal, and has nearly the same volume.", "No moments survive from a start with parallel spins.", "The band gap is indirect, from the zone-boundary point k = (1, 0, −0.5) to a point near k = (0.63, 0, 0.12). The least direct gap lies at a point near k = (0.74, 0, 0.11). Here k is in the reciprocal axes of the conventional cell."]}, "run_times": {"relaxation_and_ground_state": ["The learned potential PET-MAD, first guess at the structure, which DFT may not use (6 atoms): 14 s on 4 vCPUs (AMD EPYC).", "Our DFT code, r²SCAN+rVV10 single point, 3 runs (6 atoms): from 20 s (72 k-points) to 63 s (60 k-points, spin-polarised) on 4 vCPUs (Intel Xeon), summing to 2.4 min.", "Our DFT code, r²SCAN+rVV10 single point, 2 runs (6 atoms, 240 k-points): 15 to 21 s each on 16 vCPUs (Intel Xeon).", "Our DFT code, r²SCAN+rVV10 relaxation, unconverged (6 atoms, 96 k-points, 30 steps): 4.0 min on 16 vCPUs (Intel Xeon).", "Our DFT code, r²SCAN+rVV10 relaxation, 4 runs (6 atoms): from 23 s (60 k-points, 4 steps) to 4.1 min (210 k-points, 18 steps) on 16 vCPUs (Intel Xeon), summing to 7.8 min.", "Our DFT code, r²SCAN+rVV10 single point with band energies, 5 runs (6 atoms, 140 k-points): from 12 s (bands at 68 k-points) to 32 s (bands at 326 k-points) on 16 vCPUs (Intel Xeon), summing to 91 s.", "Our DFT code, r²SCAN+rVV10 single point with band energies (6 atoms, 140 k-points, bands at 30 k-points): 34 s on 4 vCPUs (Intel Xeon).", "Our DFT code, r²SCAN+rVV10+SOC single point with band energies, 2 runs (6 atoms, 72 k-points): 48 s (bands at 14 k-points) and 3.7 min (with a search for the band edges over many further k-points) on 16 vCPUs (Intel Xeon).", "Together these used 5.1 vCPU-hours."]}}